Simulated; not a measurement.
{"series": "Splitting the dimer of InZ, in the gas", "what_changes": "the ligand Z", "about": "These values are gathered from the members' own records, and the series may have further members that aren't given here. A pair of members is compared in the methods that have both. The methods disagree on it if two put it in opposite orders, each by more than any stated margin, and it's otherwise too close to tell if one is within that margin. Signs are counted likewise. A percentage is null where the mean size is within the margin. Agreement between methods doesn't show that they're right.", "quantities": [{"quantity": "the reaction's enthalpy at 298 K, in kJ/mol", "methods_and_checks": ["Single points, in Gaussian bases, on PBE0-D3(BJ) structures, with shared vibrational and spin–orbit terms. CCSD(T) is in a triple-zeta basis, with MP2's correction to quadruple zeta. A member may never have been made. The check that follows covers only the members that are marked as within it. On 20 measured enthalpies of splitting dimers (halides of Li, Na, K, Al, Ga, In, Sn and Fe, and Al2Me6), ωB97M-V is off by a mean of 5 kJ/mol (3.1%), and passes the marks that were set beforehand."], "members": [{"member": "InH (Z = H)", "note": "The dimer is bridged by 2 H.", "ωB97M-V": 108.0, "PBE0-D3(BJ)": 124.0, "r²SCAN-D4": 130.4, "ωB97M(2)": 113.0, "CCSD(T)": 111.9}, {"member": "InMe (Z = Me)", "note": "It's within the check. The dimer is held by a bond between its centres, with no bridge.", "ωB97M-V": 24.2, "PBE0-D3(BJ)": 39.9, "r²SCAN-D4": 47.5, "ωB97M(2)": 26.4, "CCSD(T)": 26.7}, {"member": "InEt (Z = Et)", "note": "It's within the check. The dimer is bridged by 1 Et.", "ωB97M-V": 36.0, "PBE0-D3(BJ)": 43.9, "r²SCAN-D4": 56.2, "ωB97M(2)": 38.3, "CCSD(T)": 37.4}, {"member": "InF (Z = F)", "note": "It's within the check. The dimer is bridged by 2 F.", "ωB97M-V": 136.4, "PBE0-D3(BJ)": 128.9, "r²SCAN-D4": 141.0, "ωB97M(2)": 134.2, "CCSD(T)": 134.5}, {"member": "InBr (Z = Br)", "note": "It's within the check. The dimer is bridged by 2 Br.", "ωB97M-V": 83.1, "PBE0-D3(BJ)": 86.2, "r²SCAN-D4": 86.7, "ωB97M(2)": 83.4, "CCSD(T)": 84.5}, {"member": "InI (Z = I)", "note": "It's within the check. The dimer is bridged by 2 I.", "ωB97M-V": 79.7, "PBE0-D3(BJ)": 85.4, "r²SCAN-D4": 82.3, "ωB97M(2)": 79.8, "CCSD(T)": 80.3}, {"member": "In(NH2) (Z = NH2, amido)", "note": "The dimer is bridged by 2 NH2.", "ωB97M-V": 116.3, "PBE0-D3(BJ)": 119.0, "r²SCAN-D4": 125.9, "ωB97M(2)": 118.7, "CCSD(T)": 118.8}, {"member": "In(NMe2) (Z = NMe2, dimethylamido)", "note": "The dimer is bridged by 2 NMe2.", "ωB97M-V": 115.6, "PBE0-D3(BJ)": 109.1, "r²SCAN-D4": 114.7, "ωB97M(2)": 117.0, "CCSD(T)": 120.2}, {"member": "In(NEtMe) (Z = NEtMe, ethylmethylamido)", "note": "The dimer is bridged by 2 NEtMe.", "ωB97M-V": 117.8, "PBE0-D3(BJ)": 109.9, "r²SCAN-D4": 115.1, "ωB97M(2)": 118.3, "CCSD(T)": 121.2}, {"member": "In(NEt2) (Z = NEt2, diethylamido)", "note": "The dimer is bridged by 2 NEt2.", "ωB97M-V": 107.8, "PBE0-D3(BJ)": 99.8, "r²SCAN-D4": 102.6, "ωB97M(2)": 107.7, "CCSD(T)": 111.3}, {"member": "In(OH) (Z = OH, hydroxo)", "note": "The dimer is bridged by 2 OH.", "ωB97M-V": 153.4, "PBE0-D3(BJ)": 147.5, "r²SCAN-D4": 158.6, "ωB97M(2)": 153.1, "CCSD(T)": 152.0}, {"member": "In(OMe) (Z = OMe, methoxo)", "note": "The dimer is bridged by 2 OMe.", "ωB97M-V": 157.3, "PBE0-D3(BJ)": 149.4, "r²SCAN-D4": 158.3, "ωB97M(2)": 158.4, "CCSD(T)": 160.4}, {"member": "In(OEt) (Z = OEt, ethoxo)", "note": "The dimer is bridged by 2 OEt.", "ωB97M-V": 157.8, "PBE0-D3(BJ)": 149.1, "r²SCAN-D4": 158.0, "ωB97M(2)": 159.1, "CCSD(T)": 160.4}, {"member": "In(OiPr) (Z = OiPr, isopropoxo)", "note": "The dimer is bridged by 2 OiPr.", "ωB97M-V": 157.9, "PBE0-D3(BJ)": 148.8, "r²SCAN-D4": 157.6, "ωB97M(2)": 158.1, "CCSD(T)": 159.5}, {"member": "In(OtBu) (Z = OtBu, tert-butoxo)", "note": "The dimer is bridged by 2 OtBu.", "ωB97M-V": 151.7, "PBE0-D3(BJ)": 141.2, "r²SCAN-D4": 149.8, "ωB97M(2)": 149.8, "CCSD(T)": 151.7}], "agreement": {"margin": 4.0, "all methods": {"on_each_member's_sign": {"agree": 15, "disagree": 0}, "on_each_pair's_order": {"agree": 89, "disagree": 3, "too_close_to_tell": 13}}, "PBE0-D3(BJ) against ωB97M-V": {"on_each_member's_sign": {"agree": 15, "disagree": 0}, "on_each_pair's_order": {"agree": 89, "disagree": 3, "too_close_to_tell": 13}, "mean_difference": -1.39, "mean_absolute_difference_as_percent_of_the_mean_size": 7.2, "mean_absolute_difference_in_changes_between_members_as_percent_of_their_mean_size": 20.9}, "r²SCAN-D4 against ωB97M-V": {"on_each_member's_sign": {"agree": 15, "disagree": 0}, "on_each_pair's_order": {"agree": 90, "disagree": 3, "too_close_to_tell": 12}, "mean_difference": 5.45, "mean_absolute_difference_as_percent_of_the_mean_size": 6.1, "mean_absolute_difference_in_changes_between_members_as_percent_of_their_mean_size": 21.0}, "ωB97M(2) against ωB97M-V": {"on_each_member's_sign": {"agree": 15, "disagree": 0}, "on_each_pair's_order": {"agree": 94, "disagree": 0, "too_close_to_tell": 11}, "mean_difference": 0.82, "mean_absolute_difference_as_percent_of_the_mean_size": 1.3, "mean_absolute_difference_in_changes_between_members_as_percent_of_their_mean_size": 4.2}, "CCSD(T) against ωB97M-V": {"on_each_member's_sign": {"agree": 15, "disagree": 0}, "on_each_pair's_order": {"agree": 95, "disagree": 0, "too_close_to_tell": 10}, "mean_difference": 1.85, "mean_absolute_difference_as_percent_of_the_mean_size": 2.0, "mean_absolute_difference_in_changes_between_members_as_percent_of_their_mean_size": 4.5}}}]}